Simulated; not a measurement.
{"formula": "CsSmSiS4", "space_group": "P2_12_12_1", "property": "doping limits", "method": {"name": "r²SCAN+rVV10 supercells of the charged native defects, at one k-point, corrected for their size, and set against HSE06's band edges", "program": "VASP 6.6.1, with our DFT code for the band edges and the permittivity, and pydefect 0.10.1 for the correction", "known_error": "Where two crystals' limits differed by 0.75 eV or more, the one with the lower value had reached the higher measured carrier density in 26 of 26 p-type pairs, mostly against three oxides, and 36 of 47 n-type ones, and in wide gaps the limits can be too hopeful by 0.7 eV or more."}, "notes": ["A limit is the Fermi level at which the first of these native defects costs nothing, and says nothing of whether a dopant dissolves or is shallow.", "The remaining notes are on the crystal's structure and ground state.", "Sm is calculated as trivalent, with its 4f electrons held in the core, so their moment and levels are left out. Its PAW file is pslibrary's, regenerated with an added f projector that was set by agreement with VASP.", "Sm's empty 4f level may really lie below the conduction band, and narrow the gap.", "The gap in r²SCAN+rVV10 is usually too narrow, unless a real 4f level lies inside it."], "caution": "Some of these results are doubtful; see the notes after them.", "structure": {"cell": {"a": 6.378, "b": 6.708, "c": 17.629}, "sites": [["Cs", "4a", -0.0032, 0.0098, 0.0325], ["Sm", "4a", 0.2069, 0.5164, 0.728], ["Si", "4a", 0.2109, 0.0182, 0.3353], ["S", "4a", 0.0517, 0.5147, 0.0933], ["S", "4a", 0.0698, 0.7489, 0.8564], ["S", "4a", 0.1061, 0.246, 0.8482], ["S", "4a", 0.1181, 0.0651, 0.221]], "relaxed_in": "r²SCAN+rVV10", "starting_structure": "a measured one from the Crystallography Open Database"}, "values": {"host_band_gap_eV": 3.82, "p_type_limit_above_valence_band_eV": null, "n_type_limit_below_conduction_band_eV": 0.42, "growth_for_these_limits": "the best for each doping"}, "ground_state": {"method": "r²SCAN+rVV10", "program": "our DFT code", "energy_above_hull_meV_per_atom": 0, "magnetic_order_without_4f_moments": "none"}, "notes_on_the_results": {"notes": ["The limits are from vacancies of Cs, Sm, Si and S; the vacancy of a whole SiS₄ ion; interstitial Cs, Sm, Si and S; the antisites S on Cs, S on Sm, S on Si, Cs on S, Sm on S, Sm on Cs, Si on Sm, Cs on Sm and Si on S. Of the sites of S, only three were calculated. Net charges are in brackets, with any spin. With its electrons paired, each is taken at its usual charges, or, if it has none, at growing charges of both signs, up to one that is too great for it, and beyond 4 only as far as its ions' full charges lead. Unpaired electrons are tried where one of those states has a level for them. A listed state needn't be the defect's stable one anywhere in the gap, and at a high charge may include carriers that the host traps beside it. No molecular ion was calculated as an interstitial. The supercell has 112 atoms, and its images lie 13.4 Å apart. There, at one mean-value k-point, away from Γ, VASP relaxed 114 defect structures with PBEsol, and then, with r²SCAN+rVV10, each defect's best at each charge that it held. A relaxation stops, often at its first step in the second functional, once it is predicted to gain under 4 meV more in the first or 8 meV in the second, and that gain is counted. One that runs out of steps may have up to 50 meV left. The size correction (after Kumagai and Oba) uses a static permittivity of 6.3 to 11.0 by axis.", "Aligned by the mean electrostatic potential, HSE06's valence-band top lies 0.41 eV below r²SCAN+rVV10's, and its conduction-band bottom 0.23 eV above r²SCAN+rVV10's, whose gap is 3.17 eV with the supercell's settings. The 4f electrons of Sm are held in the core, so any band edge, level or trapping that they would bring is left out. The chemical potentials are bounded by the crystal's competing phases, calculated in our DFT code with r²SCAN+rVV10 at 0 K. Any lower form of its own formula is ignored.", "p-type limit: not settled, since a calculation gave no energy for S on Si (2+) and the whole cell rearranged around one form of Sm on S (5+), which might pin first. The structures that did settle put it at −0.16 eV or more, counted from the valence-band top into the gap. Only with the Fermi level at that value would interstitial Sm (3+) cost nothing. This is with chemical potentials, counted from the elements at 0 K, of −2.84 eV for Cs, −6.46 eV for Sm, −2.60 eV for Si and 0.00 eV for S, in equilibrium with elemental S, solid Cs₂Si₂S₅ (structure by analogy) and solid Cs₂SiS₄ (structure by analogy). The limit depends on how stable solid Cs₂Si₂S₅ really is, for which only a predicted structure was used.", "In that growth, with the Fermi level at the valence-band top, the formation energies, in the order in which the donors would pin it, are 0.48 eV for interstitial Sm (3+), 0.40 eV for the S vacancy (2+), 0.84 eV for interstitial Si (4+), 0.65 eV for Cs on S (3+), 0.67 eV for S on Sm (3+), 0.54 eV for Sm on Cs (2+), 0.66 eV for Si on Sm (2+, spin 1/2), 0.35 eV for interstitial Cs (+), 0.91 eV for S on Sm (2+, spin 1/2), 2.02 eV for the SiS₄ vacancy (4+), 1.68 eV for interstitial Si (3+, spin 1/2), 1.43 eV for Cs on S (2+, spin 1/2), 3.71 eV for Sm on S (5+), 3.63 eV for Sm on S (4+, spin 1/2), 1.06 eV for Si on Sm (+), 1.21 eV for S on Cs (+), 3.66 eV for Sm on S (3+), 3.68 eV for the SiS₄ vacancy (3+, spin 1/2), 1.27 eV for S on Sm (+), 2.62 eV for interstitial Sm (2+, spin 1/2), 1.72 eV for the S vacancy (+, spin 1/2), 2.66 eV for Cs on S (+), 5.62 eV for Sm on S (2+, spin 1/2), 2.96 eV for Sm on Cs (+, spin 1/2) and 8.02 eV for Sm on S (+, spin 1). Where a defect costs more at a greater charge, by these energies it never takes that charge with the Fermi level in the gap. Interstitial Sm (3+) has 5 S at 2.65 to 3.11 Å, and one Cs atom has moved 0.9 Å away from it.", "n-type limit: 0.42 eV, counted from the conduction-band bottom into the gap. With the Fermi level there, the Cs vacancy (−) and Cs on Sm (2−) cost nothing. This is in the growth that favours n-type doping most, with chemical potentials, counted from the elements at 0 K, of −1.91 eV for Cs, −3.75 eV for Sm, 0.00 eV for Si and −1.56 eV for S, in equilibrium with elemental Si and solid Sm₂S₃ from the Materials Project.", "In that growth, with the Fermi level at the conduction-band bottom, the formation energies, in the order in which the acceptors would pin it, are −0.42 eV for the Cs vacancy (−), −0.83 eV for Cs on Sm (2−), −0.90 eV for the Sm vacancy (3−), −0.58 eV for S on Cs (3−), 0.35 eV for the Si vacancy (4−), 0.80 eV for S on Sm (3−), 0.64 eV for interstitial S (2−), 1.15 eV for the Si vacancy (3−, spin 1/2), 1.01 eV for Si on S (2−), 1.12 eV for the Sm vacancy (2−, spin 1/2), 1.20 eV for S on Cs (2−, spin 1/2), 2.45 eV for S on Sm (2−, spin 1/2), 1.82 eV for Si on S (−, spin 1/2), 1.94 eV for interstitial S (−, spin 1/2), 2.01 eV for S on Cs (−), 2.13 eV for Cs on Sm (−, spin 1/2), 3.91 eV for S on Sm (−) and 5.80 eV for Sm on S (−). Around the Cs vacancy (−), its 9 nearest S (at first 3.43 to 4.18 Å away) move by under 0.05 Å on average, and its nearest Si (at first 3.95 Å away) moves by under 0.05 Å on average.", "HSE06 often falls short in a gap this wide. DD-RSH-CAM, a hybrid whose exact exchange follows the crystal's screening in r²SCAN, puts the band edges 4.7 eV apart, by our DFT code and without spin–orbit coupling. With its edges in place of HSE06's, the same defects would give an n-type limit of 0.80 eV. In our tests on four oxides and nitrides, published n-type limits lay within about 0.2 eV of DD-RSH-CAM's, and three p-type ones between the two hybrids'.", "S on Cs (3+) and S on Cs (2+) are left out, since each doesn't hold that charge here, and takes electrons from the valence band or from distant atoms. The S vacancy (2−), the S vacancy (−), S on Sm (5−), S on Sm (4−), Cs on S (−), Sm on S (3−) and Sm on S (2−) are left out, since each doesn't hold that charge here, and gives electrons to the conduction band or to distant atoms. Whether a defect holds a charge was tested only in PBEsol or r²SCAN, so a state that is left out might be held with the Fermi level between r²SCAN's band edge and HSE06's. A hole or an electron in a wide orbital that is made of a band's own states is taken to move with that band's edge from r²SCAN to HSE06. The formation energies above include that change, which is 0.41 eV for Cs on Sm (−, spin 1/2)."]}, "run_times": {"this_property": ["Our DFT code, r²SCAN single point, 2 runs (28 atoms): 24 s (12 k-points) and 89 s (60 k-points) on 4 vCPUs (Intel Xeon).", "Our DFT code, r²SCAN single point with band energies, 3 runs (28 atoms): from 26 s (12 k-points, bands at 13 k-points) to 70 s (36 k-points, bands at 4 k-points) on 4 vCPUs, summing to 2.3 min.", "Our DFT code, HSE06 single point with band energies (28 atoms, 8 k-points, bands at 2 k-points): 3.4 min on 32 vCPUs (Intel Xeon).", "Our DFT code, r²SCAN DFPT Γ-point phonons, permittivity and Born charges with their ground state (28 atoms, 12 k-points, 72-point k-mesh for the field's response in a reduced basis): 9.1 min on 16 vCPUs (AMD EPYC).", "pydefect, finite-size charge corrections, 157 runs: 2 to 5 s each on 4 vCPUs, summing to 6.8 min.", "Our DFT code, r²SCAN DFPT permittivity and Born charges with their ground state (28 atoms, 12 k-points, 72-point k-mesh for the field's response in a reduced basis): 62 s on one H100 GPU.", "Our DFT code, RPA@r²SCAN dielectric matrix at one q-point with its ground state (28 atoms, 2 k-points, 3,146 empty bands, 100 eV screening cutoff): 3.6 min on 16 vCPUs (AMD EPYC).", "Our DFT code, DD-RSH-CAM single point (28 atoms, 8 k-points): 1.9 min on 32 vCPUs (AMD EPYC).", "Our DFT code, DD-RSH-CAM's screened stand-in single point with band energies (28 atoms, 8 k-points, bands at 2 k-points): 4.8 min on 32 vCPUs (Intel Xeon).", "Its runs, timed or not, include those on the perfect crystal, and any on an element, but not those behind its hull of competing phases."]}}